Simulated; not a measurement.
{"formula": "BaCaPt2As2", "space_group": "P-3m1", "property": "relaxed structure and formation energy", "method": {"name": "r²SCAN", "program": "our DFT code", "known_error": "On compounds other than oxides and halides in our tests, it missed measured formation enthalpies by 0.06 eV per atom and volumes by 1.6% on average. Its competing phases and elements may have used any of our builds. Put on one zero, their energies agreed within 0.13 meV per atom in nine of ten, but about one magnetic run in fifty ended in another state."}, "notes": ["A learned potential took the relaxation's first steps, and DFT finished it. No distortion of lower symmetry was looked for, except any that an order of spins or orbitals brings, so the crystal may be unstable against one.", "The values with spin–orbit coupling rest on a further run, with no atom moved. All the others leave it out. In our tests on six compounds, our DFT code and VASP differed by 0.01 eV per atom on average in the coupling's effect on the formation energy.", "The hull is built from a list of measured and predicted phases of these elements, in the same method. Most of those were relaxed by a learned potential and then loosely by DFT, which in a few left the potential's cell as it was.", "In our tests the cohesive energies of 22 transition metals missed by 0.4 eV per atom on average, and a compound carries its elements' errors in proportion.", "The states at the Fermi level are averaged over about 0.1 eV.", "The formation energy is relative to bcc Ba, fcc Ca, fcc Pt and black As (not its usual form).", "Our list of phases has no other structure of this formula, so none was compared."], "values": {"formation_energy_eV_per_atom": -1.128, "energy_above_hull_meV_per_atom": 27, "cohesive_energy_eV_per_atom": 4.66, "band_gap_eV": 0.0, "states_at_fermi_level_per_eV_per_atom": 0.62, "unenhanced_sommerfeld_coefficient_mJ_per_K2_per_mol_of_atoms": 1.46, "density_g_per_cm3": 8.39, "volume_Å3_per_atom": 23.65, "magnetic_order": "none", "formation_energy_with_spin_orbit_eV_per_atom": -1.102, "band_gap_with_spin_orbit_eV": 0.0, "states_at_fermi_level_with_spin_orbit_per_eV_per_atom": 0.64, "dimensions_of_bonding": 3, "is_polar": false, "nearest_neighbours_Å": {"Pt–As": 2.46, "Ca–Pt": 3.19, "Ba–As": 3.44}, "neighbours": {"Ba": "6 As at 3.44 Å [BaAs₆ octahedron, angles 77 to 103°]", "Ca": "6 Pt at 3.19 Å and 6 As at 3.24 Å [CaAs₆ octahedron, angles 82 to 98°]", "Pt": "3 As at 2.46 Å and 3 Ca at 3.19 Å [PtAs₃ trigonal plane]", "As": "3 Pt at 2.46 Å, 3 Ca at 3.24 Å and 3 Ba at 3.44 Å"}, "shortest_distances_of_other_pairs_Å": {"Ba–Pt": 3.5}, "lowest_mixture_of_other_formulas": [{"formula": "BaPtAs", "space_group": "P2_13", "share_of_atoms": 0.5, "formation_energy_eV_per_atom": -1.157, "structure_is_from": "the Materials Project"}, {"formula": "CaPtAs", "space_group": "I4_1md", "share_of_atoms": 0.5, "formation_energy_eV_per_atom": -1.153, "structure_is_from": "Alexandria"}], "energy_above_that_mixture_meV_per_atom": 27}, "structure": {"cell": {"a": 4.265, "c": 9.01}, "sites": [["Ba", "1a", 0, 0, 0], ["Ca", "1b", 0, 0, 0.5], ["Pt", "2d", "1/3", "2/3", 0.2754], ["As", "2d", "1/3", "2/3", 0.7331]], "relaxed_in": "r²SCAN", "before_relaxation": {"source": "a calculated one from the Alexandria database", "space_group": "P-3m1", "cell": {"a": 4.298, "c": 9.085}, "sites": [["Ba", "1a", 0, 0, 0], ["Ca", "1b", 0, 0, 0.5], ["Pt", "2d", "1/3", "2/3", 0.2772], ["As", "2d", "1/3", "2/3", 0.7352]]}}, "notes_on_the_results": {"notes": ["Through its 6 As, Ba shares faces with 2 Ca, edges with 6 Ba and 6 Pt, and corners with 12 Ca and 6 Pt. Through its 6 As, Ca shares faces with 2 Ba, edges with 6 Ca and 6 Pt, and corners with 12 Ba and 6 Pt. Through its 3 As, Pt shares edges with 3 Ba and 3 Ca, and corners with 3 Ba, 3 Ca and 6 Pt (Pt–As–Pt 120°).", "No lower state came from starting with parallel or opposed spins."]}, "run_times": {"relaxation_and_ground_state": ["The learned potential PET-MAD, first guess at the structure, which DFT may not use (6 atoms): 12 s on 4 vCPUs (AMD EPYC).", "Our DFT code, r²SCAN single point, 10 runs: from 10 s (6 atoms, 256 k-points, light settings) to 34 s (12 atoms, 128 k-points, spin-polarised, light settings) on 4 vCPUs (Intel Xeon), summing to 3.4 min.", "Our DFT code, r²SCAN single point, 2 runs (12 atoms, 128 k-points, spin-polarised, light settings): 8 to 17 s each on 16 vCPUs (Intel Xeon).", "Our DFT code, r²SCAN relaxation (6 atoms, 300 k-points, 5 steps): 20 s on 4 vCPUs (Intel Xeon).", "Our DFT code, r²SCAN single point with band energies (6 atoms, 405 k-points, bands at 212 k-points): 35 s on 4 vCPUs (Intel Xeon).", "Our DFT code, r²SCAN single point with density of states (6 atoms, 196 k-points, 1,568-point k-mesh for the density of states): 21 s on 4 vCPUs (Intel Xeon).", "Our DFT code, r²SCAN+SOC single point with density of states (6 atoms, 196 k-points, 1,568-point k-mesh for the density of states): 30 s on 16 vCPUs (Intel Xeon).", "Together these used 34 vCPU-minutes."]}}